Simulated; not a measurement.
{"series": "H that takes the H off one passivated site (at H118, a dangling bond on Ga, backed by three As) in a stack of Al₂O₃ on In₀.₅Ga₀.₅As(110), by that H", "what_changes": "that H", "about": "These values are gathered from the members' own records, and the series may have further members that aren't given here. A pair of members is compared in the methods that have both. The methods disagree on it if two put it in opposite orders, each by more than any stated margin, and it's otherwise too close to tell if one is within that margin. Signs are counted likewise. A percentage is null where the mean size is within the margin. Agreement between methods doesn't show that they're right.", "quantities": [{"quantity": "the reaction energy, in eV", "methods_and_checks": ["Plane-wave PAW DFT, with waves that fade out about a cutoff of 510 eV and end at 561, the one k-point (¼, ¼, ¼) and 0.01 eV of Gaussian smearing. A learned potential proposed each route, and r²SCAN and HSE06 each relaxed its ends and its elastic band, unless a member's note says otherwise. The other hybrids are single points on HSE06's path, and the other functionals on r²SCAN's. Each member has its own lowest route, so the partner atoms can differ, as well as what the series changes. A route has a start and an end. Each is this route's own local minimum, with the reactants or the products side by side, and their lowest form can lie well under it. A site alone was relaxed once from the clean stack's structure, with no search for lower forms. Against 10 measured activation energies of H₂'s reaction with dangling bonds and of the H's loss, with zero-point terms, HSE06 was 0.35 eV off on average (16% of their size). That missed our marks, but beat predicting no change between like cases. The others' mean misses were: HISS 0.36 eV (17%), r²SCAN 0.39 eV (18%). At the Si and Ge of a channel, its barriers counted from H₂ in the gas were on average 0.33 eV too low (21%), and its energies to free an H atom 0.48 eV too high (18%). Some of the measured barriers count from H₂ dissolved in the oxide, which could move that first error by 0.1 eV (6%) either way. Those are all in Si, SiGe, SiC or SiO₂, and no other material's, passivant's or step's energy was checked. For Al₂O₃ on In₀.₅Ga₀.₅As(110), the HSE06 barrier for holes from In₀.₅Ga₀.₅As into amorphous Al₂O₃, as a mean over its interfaces, is 1.04 eV (39%) over one laboratory's measurement. For Al₂O₃ on In₀.₅Ga₀.₅As(110), the HSE06 barrier for electrons from the valence edge of In₀.₅Ga₀.₅As into amorphous Al₂O₃, as a mean over its interfaces, is 1.63 eV (48%) under the median of 2 laboratories' measurements. On Al₂O₃ on In₀.₅Ga₀.₅As(110): Its faces' As was allowed to bond to the film's metal but not to O, which sets a large dipole. Six As and two Ga atoms there are threefold. In HSE06 the film's bands, and probably its defects' levels with them, lie 1.5 eV lower against the channel than on a cation-terminated (001) face, and the barrier for electrons is 1.2 eV in place of 2.8. Measured barriers are nearer the latter."], "members": [{"member": "H in a bond of the channel, with the charge +1", "note": "The step is Ga–H + H in a bond of the channel → bare Ga + H₂, in a cell of charge +1. In HSE06 and r²SCAN H264 starts on As12 alone, and not midway in a bond.", "HSE06": -0.27, "HISS": -0.18, "r²SCAN": -0.26}, {"member": "a proton on an anion", "note": "The step is Ga–H + H on an anion → bare Ga + H₂, in a cell of charge +1. In r²SCAN the program warned that an end may lie above its minimum, which would make the barrier from it too low. In r²SCAN the path dips at least 0.06 eV under its start on that side of the top, so the barrier from that dip is higher.", "r²SCAN": -0.01}]}]}